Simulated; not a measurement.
{"formula": "AlV3O9", "space_group": "C2/c", "property": "point defect", "of": {"defect": "interstitial V"}, "method": {"name": "r²SCAN supercell at one k-point, searched from several starting structures in PBEsol, corrected for its size, and set against HSE06's band edges", "program": "VASP 6.6.1, with our DFT code for the band edges and the permittivity, and pydefect 0.10.1 for the correction"}, "notes": ["Charges from +5 to +1 were calculated, in a supercell of 78 atoms whose images lie 9.8 Å apart. There, at one mean-value k-point, away from Γ, VASP relaxed 21 defect structures with PBEsol, and then, with r²SCAN, the best at each charge that the defect held. A relaxation stops, often at its first step in the second functional, once it is predicted to gain under 4 meV more in the first or 8 meV in the second, and that gain is counted. One that runs out of steps may have up to 50 meV left. The size correction (after Kumagai and Oba) uses a static permittivity of 8.2 to 9.3 by axis.", "Only its likeliest places were calculated, so a lower one may have been missed. Only the nearest neighbours are listed, so longer bonds may be left out.", "The remaining notes are on the crystal's structure and ground state.", "In our tests on thirteen oxides of pentavalent V, the gap in r²SCAN was from 13% narrower than the measured one to 30% wider, and more often wider."], "caution": "Some of these results are doubtful; see the notes after them.", "structure": {"cell": {"a": 13.834, "b": 6.854, "c": 9.838, "beta": 125.85}, "sites": [["Al", "4c", 0.25, 0.25, 0], ["V", "4e", 0, 0.4858, 0.25], ["V", "8f", 0.1248, 0.1031, 0.1823], ["O", "4a", 0, 0, 0], ["O", "8f", 0.0734, 0.3337, 0.1939], ["O", "8f", 0.1033, 0.3762, 0.9076], ["O", "8f", 0.1693, 0.0355, 0.8476], ["O", "8f", 0.2333, 0.1294, 0.1586]], "relaxed_in": "r²SCAN", "starting_structure": "a calculated one from the Alexandria database"}, "values": {"stable_charges": null, "transition_levels": null, "formation_energy_with_fermi_level_at_valence_band_top_eV": null, "formation_energy_with_fermi_level_in_mid_gap_eV": null}, "ground_state": {"method": "r²SCAN", "program": "our DFT code", "energy_above_hull_meV_per_atom": 7, "magnetic_order": "none"}, "notes_on_the_results": {"notes": ["The band edges are HSE06's, by our DFT code, 3.9 eV apart. Aligned by the mean electrostatic potential, HSE06's valence-band top lies 0.72 eV below r²SCAN's, and its conduction-band bottom 0.48 eV above r²SCAN's, whose gap is 2.70 eV with the supercell's settings. Unless it is said below, a deep level stays put while those edges move, so its depth changes by that edge's shift.", "The defect's levels aren't settled, since at a charge of +5 the whole cell rearranged. Started from the same rearrangement, the perfect supercell gains nothing that matters in PBEsol, so the rearrangement is the defect's own, and reaches too far for this cell.", "The study goes on without counting those runs of the defect, so none of the numbers below is settled. That leaves no calculated state at a charge of +5, though one there may be stable. It may lie far lower, so any formation energy below may be far too high, and any charge beyond those that were calculated is a guess. As the Fermi level rises through the gap, the defect's charge goes from +4 to +3, then +2, then +1, then 0. (+4/+3) lies 1.09 eV above the valence-band top and 2.80 eV below the conduction-band bottom. (+3/+2) lies 1.65 eV above the valence-band top and 2.24 eV below the conduction-band bottom. (+2/+1) lies 2.59 eV above the valence-band top and 1.31 eV below the conduction-band bottom. (+1/0) isn't settled: at a charge of 0, a further electron may well be held like the one before it, but this method can't show by how much. It isn't known whether the defect can turn negative.", "At a charge of +3, with two unpaired electrons and 76% of the atoms' spin on one V, it has 5 O at 1.85 to 2.10 Å, and one O atom has moved 1.1 Å towards it. At a charge of +2, with three unpaired electrons and 79% of the atoms' spin on two V, it has 5 O at 1.88 to 2.12 Å, and one O atom has moved 1.0 Å towards it. At a charge of +4, with one unpaired electron and 79% of the atoms' spin on one V, it has 5 O at 1.71 to 2.03 Å, and one O atom has moved 1.3 Å towards it. At a charge of +1, with two unpaired electrons and 83% of the atoms' spin on three V, it has 5 O at 1.87 to 2.16 Å, and one O atom has moved 1.0 Å towards it.", "Formation energy, not settled: 2.48 eV with the Fermi level in mid-gap (−4.16 eV at the valence-band top and 4.82 eV or less at the conduction-band bottom), under the conditions of growth that favour the defect most, with a chemical potential, counted from the element at 0 K, of −5.16 eV for V, in equilibrium with solid V₂O₅ from our own calculations and solid V₆O₁₃ from the Materials Project. Under the conditions that favour it least, it costs 0.76 eV more. Where the energy is below zero, the defect would form until it had moved the Fermi level. These energies put the crystal 7 meV per atom above its competing phases of other formulas, which is within the functional's error, so it is taken as level with them, which narrows the chemical potentials' range or fixes them.", "At a charge of +3 the defect can capture an electron from the conduction-band bottom, which frees 2.24 eV. Its luminescence isn't settled, since its levels aren't, so these numbers are only for information. The atoms then move, by 2.1 amu^½ Å in mass-weighted distance, and give 0.63 eV to phonons, so the emission peaks at 1.62 eV. Of that relaxation, 0.22 eV is the correction for the cell's size, mostly for the ions' polarisation beyond it. The motion and its forces are only those within the cell. By the forces that set off that motion, the phonons' mean energy is 61 meV, and so the Huang–Rhys factor is 10. That makes the band 0.46 eV wide at half its height in the cold, and 0.51 eV at 300 K. The two states' parabolas cross 1.0 eV up, which is the classical barrier to capture without light. Any error in HSE06's gap passes into these energies.", "At a charge of +5 at least one starting structure didn't settle, or rearranged the whole cell, and is left out. Where V has a partly filled d or f shell, its levels are less sure, since r²SCAN misplaces such a shell. The spin isn't settled, since with no unpaired electrons the charge of +3 lies only about 0.03 eV higher than with two; and with one unpaired electron the charge of +2 lies only about 0.12 eV higher than with three; and with four unpaired electrons the charge of +1 lies only about 0.02 eV higher than with two.", "These further numbers aren't settled. A state at a charge of +5 isn't counted, since the whole cell rearranged. If it is counted, then by r²SCAN's own states, at +5, +4, +3, +2 and +1, (+5/+3) lies 1.34 eV above the valence-band top."], "on_the_method": {"known_error": "This sort of defect wasn't checked systematically, but donors' levels deeper than 0.1 eV were 0.4 eV from measured ones on average, and anion vacancies' 0.6 eV; formation energies were 0.5 eV off for Schottky and Frenkel pairs, nearly all in halides, and a like calculation of neutral oxygen vacancies was 0.8 eV off."}}, "run_times": {"this_property": ["Our DFT code, r²SCAN single point (26 atoms, 30 k-points): 6 s on 4 vCPUs (AMD EPYC 9R45).", "Our DFT code, HSE06 single point with band energies (26 atoms, 30 k-points, bands at 2 k-points): 2.6 min on 16 vCPUs (AMD EPYC).", "Our DFT code, r²SCAN single point with band energies (26 atoms, 60 k-points, bands at 4 k-points): 9 s on 16 vCPUs (AMD EPYC).", "Our DFT code, r²SCAN DFPT Γ-point phonons, permittivity and Born charges with their ground state (26 atoms, 45 k-points, further k-points of its own for the field's response): 61 s on 16 vCPUs (AMD EPYC).", "pydefect, finite-size charge corrections, 31 runs: 1 to 4 s each on 4 vCPUs, summing to 78 s.", "Its runs, timed or not, include those on the perfect crystal, and any on an element, but not those behind its hull of competing phases."]}}